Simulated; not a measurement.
{"film": "amorphous HfSiO₄", "guest": "Ir", "charge": "0", "method": "Plane-wave PAW DFT in our DFT code, at Γ, in fixed periodic cells with one added atom of the guest. Many starts were proposed by a learned potential, and r²SCAN found every structure here, with a cutoff of 330 eV, coarse grids and a held total spin. Energies are single points at those structures, with a free spin and the program's search for lower electronic states, in r²SCAN, r²SCAN+rVV10 and PBEsol at 570 eV, and in HSE06 and DD-PBE0 at 510 eV. (The cutoffs are smooth, and the program's warnings quote their upper ends, 10% higher.) Another method may prefer another site, spin or path than r²SCAN's. DD-PBE0 is PBE0 with 1/ε∞ of exact exchange, here 0.33. A full shell with a wide gap was tested for a magnetic state only in r²SCAN. There is no spin–orbit coupling, and no thermal or zero-point term. A cell's highest filled and lowest empty Kohn–Sham levels are given where they lie at the guest, shifted for its images, which can put them outside the gap.", "cells": "The film is modelled by 6 periodic cells, with no surface, which were chosen from 8 for a low energy, a wide gap and few dangling bonds. First the learned potential PET-MAD-S 1.6 quenched them from the melt at a median rate of about 70 K/ps, with springs to keep hot anions from pairing. r²SCAN, in an earlier build of our DFT code, then aged each by keeping whichever of over 100 local disturbances lowered it, and r²SCAN+rVV10 relaxed it to zero stress. This record uses 3 of them.", "check_against_measurements": "This film and charge haven't been checked. In the method's main check, which it missed, singly charged ions' barriers in SiO₂ and As₂Se₃ were about a quarter too low. Six looser comparisons were from 56% too low to 31% too high, and four disputed or doubtful measurements were missed by factors of 2 to 9.", "known_errors": "Cells' barriers scatter by a median 21% of their mean. A missed chain leaves a barrier too high, and a missed site too low. Searched twice as hard from another seed, 11 barriers under 2.8 eV moved by a mean of 7% (37% at worst). Higher ones are usually too high: 11 moved by a mean of 12% (39% at worst), mostly downwards. The RPA, at r²SCAN's structures, differed from 113 full shells' barriers by a mean of 4%, and VASP's r²SCAN from 14 barriers by 1%. In cells four times as large, 9 barriers at charge +1 moved by a mean of 1.4%, and 3 other saddles weren't found again. Real films have rarer and deeper traps, and other defects, than a few small cells do.", "film_alone": {"atoms_in_a_cell": {"Hf": 18, "O": 72, "Si": 18}, "density_g_per_cm3": 5.52, "r²SCAN_permittivity_at_Γ_as_a_median_of_three_cells": {"static": 8.7, "optical": 3.03}, "gap_at_Γ_eV": {"r²SCAN": 4.81, "r²SCAN+rVV10": 4.77, "PBEsol": 4.25, "HSE06": 5.96, "DD-PBE0": 7.52}}, "definitions": "A cell's barrier is the highest top on the lowest chain of hops found that takes the guest from its lowest site to a site at least 10 Å away, and counts from the lowest site. The search, in r²SCAN, pulled the guest from the low sites in many directions, ran elastic bands between some of them, converged the saddles that mattered, and relaxed to both sides of each. The other methods were run only at the first site and r²SCAN's one or two highest tops, so they can miss their own highest. It's that atom's own barrier, with no field and no other defect. The charge is the whole cell's, and the barrier has no correction for its images. The film's strain energy is that of its atoms as they stand, with the guest taken away, over the untouched film. Its lasting change compares the last site with the first, each emptied and relaxed. Two of the film's atoms count as bonded up to 0.33 Å over their covalent radii's sum, unless both are Si, Ge, B or P and they share two or more N, O or C neighbours. A bond is listed as broken or made only if their distance also changes by over 0.5 Å, and a metal's contacts with metals, Si or Ge aren't listed.", "this_charge's_mean_energy_over_the_stablest_at_mid-gap_eV": {"r²SCAN": 0.21, "HSE06": 0.6}, "mean_barrier_eV": {"r²SCAN": 2.23, "r²SCAN+rVV10": 2.26, "PBEsol": 2.25, "HSE06": 2.19, "DD-PBE0": 2.22}, "methods_spread_percent_of_r²SCAN's": 3, "methods_agree_on_the_cells'_order": true, "rates": {"about": "log₁₀ of the rate a second of such a move, from each method's mean barrier, with an assumed prefactor of 10¹³ a second, no field, and the film and the charge unchanged. An error of 0.2 eV is 1.5 powers of ten at 400 °C.", "100 °C": {"r²SCAN": -17.1, "r²SCAN+rVV10": -17.5, "PBEsol": -17.4, "HSE06": -16.6, "DD-PBE0": -17.0, "r²SCAN's_slowest_and_fastest_cells": [-20.3, -12.3]}, "400 °C": {"r²SCAN": -3.7, "r²SCAN+rVV10": -3.9, "PBEsol": -3.8, "HSE06": -3.4, "DD-PBE0": -3.6, "r²SCAN's_slowest_and_fastest_cells": [-5.4, -1.0]}}, "by_cell": {"cell 1": {"search": "5 paths that a learned potential proposed, 138 pulls (4 of them drawing together atoms of the film that had lost a bond) and 15 bands met 117 sites and 22 converged saddles, in 7,760 force calls, of which the last 3,965 gained little or nothing.", "barrier_eV": {"r²SCAN": 2.46, "r²SCAN+rVV10": 2.51, "PBEsol": 2.45, "HSE06": 2.38, "DD-PBE0": 2.41}, "r²SCAN": {"lowest_site": {"film's_bonds_changed": {"broken": {"Hf–O": 2, "Si–O": 1}, "made": {"Hf–O": 3}}, "neighbours_Å": "O 2.09, O 2.12, O 2.27, Hf 2.71, Hf 2.76", "guest's_Bader_charge_e": 0.06, "cell's_moment_μB": 1.0, "guest's_Hirshfeld_moment_μB": 0.71, "highest_filled_level": {"over_the_film's_valence_edge_eV": 1.35, "share_on_the_guest": 0.55}, "lowest_empty_level": {"over_the_film's_valence_edge_eV": 3.25, "share_on_the_guest": 0.61}, "film's_strain_energy_eV": 1.75, "atoms_within_3.6_Å_of_the_guest_xyz": "O 1.97 0.59 -0.38; O -2.06 -0.48 0.13; O 0.83 -2.10 -0.29; Hf -0.38 1.73 2.04; Hf 0.59 -1.99 1.82; O -1.82 2.14 0.52; Si 0.72 -2.09 -1.91; O -0.78 -1.61 -2.33; Si -2.76 1.01 -0.24; Si 2.31 0.42 -1.99; O 1.18 0.38 2.83; Hf 2.73 0.32 1.46; O 1.78 -1.00 -2.49; O -1.13 -1.19 2.84; O 1.17 2.73 1.53; O -1.10 -3.17 1.25; O -2.82 1.19 -1.87"}, "highest_top": {"distance_from_the_lowest_site_Å": 6.6, "film's_bonds_changed_since_then": {"broken": {"Hf–O": 2}, "made": {"Hf–O": 2}}, "neighbours_Å": "O 2.05, O 2.33, Si 2.38, O 2.50", "guest's_Bader_charge_e": 0.02, "cell's_moment_μB": 1.0, "guest's_Hirshfeld_moment_μB": 0.9, "highest_filled_level": {"over_the_film's_valence_edge_eV": 2.43, "share_on_the_guest": 0.76}, "lowest_empty_level": {"over_the_film's_valence_edge_eV": 4.22, "share_on_the_guest": 0.74}, "film's_strain_energy_eV": 2.52, "atoms_within_3.6_Å_of_the_guest_xyz": "O -1.81 -0.75 -0.60; O 2.04 0.43 -1.04; Si 1.02 1.89 -1.01; O -1.31 0.87 1.94; O 1.29 2.34 0.57; Hf -2.03 1.17 -1.42; Si -1.32 -2.02 -1.52; O -0.42 2.36 -1.72; O 2.79 -0.55 1.17; O -0.28 -2.99 -0.78; O -0.63 -1.51 -2.92; Si 3.38 -0.13 -0.27"}, "hops": [{"top_eV": 2.04, "neighbours_at_the_top_Å": "O 2.21, O 2.25, O 2.38, Hf 2.49", "next_site_eV": 1.78, "neighbours_there_Å": "O 2.08, O 2.30, Si 2.44, O 2.49, Hf 2.63", "guest_moves_Å": 2.9, "film's_largest_move_Å": 1.4, "lesser_sites_passed": 1}, {"top_eV": 2.1, "neighbours_at_the_top_Å": "O 2.17, O 2.25, Hf 2.52, O 2.55", "next_site_eV": 1.17, "neighbours_there_Å": "O 2.06, O 2.08, Hf 2.49", "guest_moves_Å": 2.3, "film's_largest_move_Å": 1.1, "lesser_sites_passed": 3}, {"top_eV": 2.18, "neighbours_at_the_top_Å": "O 2.08, Si 2.29, O 2.32, O 2.66", "next_site_eV": 0.4, "neighbours_there_Å": "O 1.93, O 1.96, Hf 2.59", "guest_moves_Å": 3.4, "film's_largest_move_Å": 1.2, "lesser_sites_passed": 3}, {"top_eV": 2.46, "neighbours_at_the_top_Å": "O 2.05, O 2.33, Si 2.38, O 2.50", "next_site_eV": 0.81, "neighbours_there_Å": "O 1.93, O 2.09, Si 2.20", "guest_moves_Å": 2.8, "film's_largest_move_Å": 1.6}, {"top_eV": 2.46, "neighbours_at_the_top_Å": "O 2.03, O 2.23, Si 2.33", "next_site_eV": 0.98, "neighbours_there_Å": "O 2.05, O 2.06, Si 2.26", "guest_moves_Å": 2.7, "film's_largest_move_Å": 1.1, "lesser_sites_passed": 2}, {"top_eV": 2.35, "neighbours_at_the_top_Å": "O 2.03, O 2.38, O 2.42, Si 2.43, O 2.48, Hf 2.76", "next_site_eV": 1.69, "neighbours_there_Å": "O 2.10, O 2.19, O 2.30", "guest_moves_Å": 2.6, "film's_largest_move_Å": 1.0, "lesser_sites_passed": 2}], "film's_bonds_changed_at_the_end": {"broken": {"Hf–O": 3}, "made": {"Hf–O": 3, "Si–O": 1}}, "lasting_change_in_the_film_eV": 0.0}}, "cell 2": {"search": "259 pulls and 11 bands met 133 sites and 24 converged saddles, in 8,916 force calls, of which the last 4,256 gained little or nothing.", "barrier_eV": {"r²SCAN": 2.34, "r²SCAN+rVV10": 2.39, "PBEsol": 2.36, "HSE06": 2.28, "DD-PBE0": 2.3}, "r²SCAN": {"lowest_site": {"film's_bonds_changed": "none", "neighbours_Å": "O 1.93, O 2.00, Hf 3.11", "guest's_Bader_charge_e": 0.14, "cell's_moment_μB": 1.0, "guest's_Hirshfeld_moment_μB": 0.83, "highest_filled_level": {"over_the_film's_valence_edge_eV": 1.73, "share_on_the_guest": 0.68}, "lowest_empty_level": {"over_the_film's_valence_edge_eV": 2.89, "share_on_the_guest": 0.72}, "film's_strain_energy_eV": 1.62, "atoms_within_3.6_Å_of_the_guest_xyz": "O 0.50 0.66 -1.75; O -1.00 -0.30 1.70; Hf -2.39 -1.07 0.33; Hf -1.41 1.77 -1.45; O 2.04 2.01 0.64; O -2.91 0.65 -0.59; Hf 0.29 2.93 1.01; O -1.78 2.49 0.55; Si -0.81 0.68 3.01; O 3.09 -0.92 -0.25; O -1.62 -2.85 0.00; O 0.81 -3.16 -0.89; O 0.00 2.02 2.76; O -0.04 3.33 -0.94"}, "highest_top": {"distance_from_the_lowest_site_Å": 8.9, "film's_bonds_changed_since_then": {"broken": {"Hf–O": 1}}, "neighbours_Å": "O 2.11, O 2.15, O 2.52, Hf 2.56, O 2.58, Hf 2.60", "guest's_Bader_charge_e": 0.11, "cell's_moment_μB": 1.0, "guest's_Hirshfeld_moment_μB": 0.83, "highest_filled_level": {"over_the_film's_valence_edge_eV": 2.82, "share_on_the_guest": 0.65}, "lowest_empty_level": {"over_the_film's_valence_edge_eV": 4.7, "share_on_the_guest": 0.65}, "film's_strain_energy_eV": 0.81, "atoms_within_3.6_Å_of_the_guest_xyz": "O 0.46 -1.25 -1.64; O -1.76 -1.00 0.76; O 0.68 0.81 2.29; Hf -0.44 -0.91 2.36; O 1.55 2.07 0.07; Hf -1.33 -2.05 -0.88; Si 1.16 2.17 1.66; O -2.38 -0.91 -2.28; O -2.40 2.10 1.29; Si 0.31 -1.57 -3.19"}, "hops": [{"top_eV": 0.94, "top_is": "the highest point of a pull or a band, as no saddle converged", "neighbours_at_the_top_Å": "O 1.94, O 2.23, O 2.50, Hf 2.79, Hf 2.81", "next_site_eV": 0.17, "neighbours_there_Å": "O 1.91, O 2.01", "guest_moves_Å": 1.3, "film's_largest_move_Å": 0.7}, {"top_eV": 1.85, "neighbours_at_the_top_Å": "O 1.92", "next_site_eV": 0.72, "neighbours_there_Å": "O 1.99, O 2.06", "guest_moves_Å": 3.9, "film's_largest_move_Å": 0.6, "lesser_sites_passed": 2}, {"top_eV": 2.05, "neighbours_at_the_top_Å": "O 2.07, O 2.34, Hf 2.55", "next_site_eV": 0.9, "neighbours_there_Å": "O 1.95, O 2.02, Hf 2.57", "guest_moves_Å": 5.3, "film's_largest_move_Å": 0.6, "lesser_sites_passed": 3}, {"top_eV": 2.34, "neighbours_at_the_top_Å": "O 2.11, O 2.15, O 2.52, Hf 2.56, O 2.58, Hf 2.60", "next_site_eV": 1.17, "neighbours_there_Å": "O 1.93, O 2.03, Si 2.25, O 2.47", "guest_moves_Å": 1.0, "film's_largest_move_Å": 1.7, "lesser_sites_passed": 1}, {"top_eV": 2.0, "neighbours_at_the_top_Å": "O 2.05, O 2.29, Hf 2.61, Hf 2.67", "next_site_eV": 0.21, "neighbours_there_Å": "O 2.06, O 2.13, O 2.53, Hf 2.55", "guest_moves_Å": 2.7, "film's_largest_move_Å": 1.5, "lesser_sites_passed": 1}, {"top_eV": 1.87, "neighbours_at_the_top_Å": "O 2.01, O 2.21, Hf 2.62", "next_site_eV": 1.33, "neighbours_there_Å": "O 2.01, O 2.11, Si 2.29, O 2.45, Hf 2.70", "guest_moves_Å": 1.3, "film's_largest_move_Å": 0.9}], "film's_bonds_changed_at_the_end": {"broken": {"Hf–O": 2}, "made": {"Hf–O": 2}}, "lasting_change_in_the_film_eV": 0.0}}, "cell 3": {"search": "6 paths that a learned potential proposed, 198 pulls and 13 bands met 108 sites and 25 converged saddles, in 7,641 force calls, of which the last 3,713 gained little or nothing.", "barrier_eV": {"r²SCAN": 1.87, "r²SCAN+rVV10": 1.89, "PBEsol": 1.95, "HSE06": 1.92, "DD-PBE0": 1.96}, "r²SCAN": {"lowest_site": {"film's_bonds_changed": "none", "neighbours_Å": "O 2.03, O 2.04, O 2.60", "guest's_Bader_charge_e": 0.05, "cell's_moment_μB": 1.0, "guest's_Hirshfeld_moment_μB": 0.89, "highest_filled_level": {"over_the_film's_valence_edge_eV": 1.63, "share_on_the_guest": 0.69}, "lowest_empty_level": {"over_the_film's_valence_edge_eV": 3.12, "share_on_the_guest": 0.77}, "film's_strain_energy_eV": 1.01, "atoms_within_3.6_Å_of_the_guest_xyz": "O -1.69 -1.09 -0.24; O 1.82 0.91 -0.09; O -0.71 -0.21 -2.49; Hf 0.68 2.54 -0.94; Hf -2.43 0.68 -1.35; Hf -0.82 -2.26 -1.75; O 2.43 -1.67 0.48; Si 2.95 -0.17 0.51; O 1.21 -2.14 -1.96; O -1.25 2.33 -1.75; O -0.12 -3.19 0.10; Hf -2.76 -0.64 1.50; O -3.37 0.80 0.37"}, "highest_top": {"distance_from_the_lowest_site_Å": 2.7, "film's_bonds_changed_since_then": {"broken": {"Hf–O": 1}}, "neighbours_Å": "O 2.11, O 2.30, O 2.61, Hf 2.63", "guest's_Bader_charge_e": 0.12, "cell's_moment_μB": 1.0, "guest's_Hirshfeld_moment_μB": 0.8, "highest_filled_level": {"over_the_film's_valence_edge_eV": 1.9, "share_on_the_guest": 0.8}, "lowest_empty_level": {"over_the_film's_valence_edge_eV": 3.36, "share_on_the_guest": 0.51}, "film's_strain_energy_eV": 1.79, "atoms_within_3.6_Å_of_the_guest_xyz": "O 1.86 0.39 0.93; O -0.83 0.37 2.11; O -2.26 1.28 -0.25; Hf 0.61 0.68 -2.47; O 1.60 -1.06 -1.89; Hf 0.78 1.49 2.28; O -0.49 2.31 -2.02; Si -1.71 2.62 -1.06; Si 3.37 -0.18 0.65"}, "hops": [{"top_eV": 1.41, "neighbours_at_the_top_Å": "O 2.04, Hf 2.65, Hf 3.17", "next_site_eV": 0.94, "neighbours_there_Å": "O 2.14, O 2.14, O 2.27, Hf 2.61", "guest_moves_Å": 2.5, "film's_largest_move_Å": 0.7, "lesser_sites_passed": 1}, {"top_eV": 1.87, "neighbours_at_the_top_Å": "O 2.11, O 2.30, O 2.61, Hf 2.63", "next_site_eV": 0.43, "neighbours_there_Å": "O 1.99, O 1.99, Hf 2.67", "guest_moves_Å": 2.4, "film's_largest_move_Å": 0.8, "lesser_sites_passed": 1}, {"top_eV": 1.64, "neighbours_at_the_top_Å": "O 2.09, O 2.33, O 2.58, Hf 2.61", "next_site_eV": 0.86, "neighbours_there_Å": "O 2.04, O 2.04, O 2.44, Hf 2.77", "guest_moves_Å": 2.6, "film's_largest_move_Å": 0.8, "lesser_sites_passed": 2}, {"top_eV": 1.3, "neighbours_at_the_top_Å": "O 2.04, O 2.31, O 2.45, Hf 2.65, Hf 3.42", "next_site_eV": 0.5, "neighbours_there_Å": "O 2.08, O 2.10, O 2.57, Hf 2.65", "guest_moves_Å": 2.4, "film's_largest_move_Å": 0.8, "lesser_sites_passed": 4}, {"top_eV": 0.97, "neighbours_at_the_top_Å": "O 2.01, O 2.21, O 2.45", "next_site_eV": 0.43, "neighbours_there_Å": "O 2.02, O 2.02", "guest_moves_Å": 1.4, "film's_largest_move_Å": 0.4}, {"top_eV": 1.83, "neighbours_at_the_top_Å": "O 2.31, O 2.31, O 2.33, O 2.47, Hf 2.70", "next_site_eV": 0.89, "neighbours_there_Å": "O 2.11, O 2.25, Hf 2.55, O 2.57", "guest_moves_Å": 4.1, "film's_largest_move_Å": 0.5, "lesser_sites_passed": 4}], "film's_bonds_changed_at_the_end": {"made": {"Hf–O": 1}}, "lasting_change_in_the_film_eV": 0.0}}}, "run_times": ["further relaxations at one charge, in r²SCAN at the searches' cutoff, in our DFT code, 3 runs (109 atoms): 170 to 241 s each on one H100.", "a stretch of the search for hops, in r²SCAN at the searches' cutoff, in our DFT code, 5 runs (109 atoms): 1,059 to 2,833 s each on one H100.", "searches for saddles and their ends with a learned potential, and not DFT, 4 runs (109 atoms): 361 to 731 s each on one shared H100.", "saddles from proposed paths, in r²SCAN at the searches' cutoff, in our DFT code, 2 runs (109 atoms): 206 to 291 s each on one H100.", "bands that could complete a lower chain, in r²SCAN at the searches' cutoff, in our DFT code, 2 runs (109 atoms): 114 to 132 s each on one H100.", "single points in r²SCAN, with the search for lower states, in our DFT code, 10 runs (108 to 109 atoms): 89 to 1,929 s each on 8 vCPUs (AMD EPYC, Intel Xeon).", "single points in r²SCAN, then r²SCAN+rVV10, then PBEsol, with the search for lower states, in our DFT code, 8 runs (109 atoms): 264 to 1,778 s each on 8 vCPUs (AMD EPYC, Intel Xeon).", "single points in HSE06, then DD-PBE0, with the search for lower states, in our DFT code, 8 runs (109 atoms): 31 to 71 s each on one H100.", "relaxations of the film with the guest taken out, in r²SCAN at the searches' cutoff, in our DFT code, 3 runs (108 atoms): 165 to 289 s each on 4 vCPUs (AMD EPYC)."]}